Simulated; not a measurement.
{"formula": "BiCu3S4", "space_group": "Pmn2_1", "property": "orbital make-up of the electronic states", "method": {"name": "r²SCAN, with Löwdin's projections of the states", "program": "our DFT code", "known_error": "In our tests on 61 crystals, our DFT code and VASP agreed within 0.05 eV on a centre and 1 point on a share nine times in ten, but another choice of orbitals often changes a share by 10 to 60% of itself, and typically moves a centre by 0.1 eV, or by 0.3 for an early metal's d and 0.7 for a metal's p."}, "notes": ["Our DFT code projects the states on free atoms' orbitals, made orthogonal by Löwdin's method, and our own script averages over energy, so counts and shares are approximate.", "A shell's centre is the mean energy of the middle 80% of its filled states, over all its element's atoms, and its marks are the means around their 10% and 90% points. Its count includes its share of the bonds, so a formally empty shell has one too.", "Energies are from the Fermi level, and states are counted down to −12 eV, or −17 for Bi 6s, Bi 6p and S 3p. A shell may have gaps between its marks, so its centre is a mean and needn't be a level. Weight in a distant band can pull a mark far out, and the centre too.", "Densities of states are of both spins, and are converged to about 5%, except beside narrow peaks and in dips. Those at the Fermi level are averaged over about 0.1 eV, so beside a steep edge they take in its tail.", "The rest of the states lies in shells that aren't named, such as most elements' outer s, or in no orbital, as between the atoms. Most metals' empty p shells aren't projected on, so their neighbours' counts and shares take in part of that weight.", "These states are calculated without spin–orbit coupling, which would split Bi 6p."], "structure": {"cell": {"a": 7.644, "b": 6.555, "c": 6.437}, "sites": [["Bi", "2a", 0, 0.1666, 0], ["Cu", "2a", 0, 0.8214, 0.4973], ["Cu", "4b", 0.2491, 0.3328, 0.4927], ["S", "2a", 0, 0.1569, 0.4238], ["S", "2a", 0, 0.7917, 0.8474], ["S", "4b", 0.2228, 0.6477, 0.3432]], "relaxed_in": "r²SCAN", "starting_structure": "a calculated one from the Alexandria database"}, "values": {"filled_shells": {"Bi 6s": {"electrons_per_atom": 1.9, "centre_eV": -10.86, "lower_mark_eV": -14.4, "upper_mark_eV": -4.5}, "Bi 6p": {"electrons_per_atom": 2.3, "centre_eV": null, "lower_mark_eV": null, "upper_mark_eV": -1.2}, "Cu 3d": {"electrons_per_atom": 9.6, "centre_eV": -2.44, "lower_mark_eV": -4.3, "upper_mark_eV": -1.0}, "S 3p": {"electrons_per_atom": 4.8, "centre_eV": -3.67, "lower_mark_eV": -5.6, "upper_mark_eV": -0.6}}, "states_at_the_fermi_level_per_eV_per_atom": 0.78, "mean_states_per_eV_per_atom_in_ranges_from_the_fermi_level": {"−1.5 to 0 eV": 0.87, "−0.3 to 0 eV": 0.71, "0 to 0.3 eV": 0.69, "0 to 1.5 eV": 0.17}, "shares_at_the_fermi_level_percent": {"S 3p": 59, "Cu 3d": 32, "Bi 6s": 4, "Bi 6p": 2, "the rest": 3}, "states_at_the_fermi_level_per_eV_per_atom_of_its_element": {"Bi 6s": 0.26, "Bi 6p": 0.1, "Cu 3d": 0.67, "S 3p": 0.91}}, "ground_state": {"method": "r²SCAN", "program": "our DFT code", "energy_above_hull_meV_per_atom": 39, "magnetic_order": "none"}, "notes_on_the_results": {"notes": ["Part of Bi 6p lies far down, among the s bands, which pull its lower mark down to −11.9 eV, and can pull its centre too, which comes out at −4.59 eV, so neither is given as a value.", "Within 1.5 eV of the Fermi level the density of states, per eV and atom and averaged over about 0.1 eV, is highest (1.15) at −1.05 eV. It stays above half of that from −2.78 to +0.18 eV. Within 1.5 eV of the Fermi level it is lowest (0.000) at +1.30 eV."]}, "run_times": {"this_property": ["Our DFT code, r²SCAN single point with density of states (16 atoms, 180 k-points, 900-point k-mesh for the density of states): 86 s on 16 vCPUs (AMD EPYC)."]}}